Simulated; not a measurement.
{"step": "HI* → H* + I*", "covered_by": "I*, 8 in the cell, or 7.2 a nm²", "face": "CoSi₂(111)", "about": "Part of a network of reactions for the thermal atomic layer deposition of CoSi2 on itself. The slab was cut from the crystal at rev-vdW-DF2's lattice (a = 5.349 Å), and is 10.7 Å thick, with its lowest 50% of atoms held and Si outermost. In rev-vdW-DF2 it had the lowest surface energy of 18 endings of 9 low-index faces that aren't polar, each in its smallest cell, at chemical potentials midway between those of the film's equilibria with its two neighbouring solids. In rev-vdW-DF2's tests of this slab with Cl, CO and an adatom, a finer k-mesh than the energies' moved an energy of adsorption by up to 0.02 eV (1.6%), a wider cell (where the site was the same) by 0.01 eV (1.2%), and more held layers by 0.09 eV (7.5%), where the percentages are of those energies' mean size.", "method": "Plane-wave PAW DFT in our DFT code. rev-vdW-DF2 made the structures and vibrations, from starts that learned potentials proposed, and r²SCAN+rVV10, optB88-vdW and RPBE are single points on those structures. optB88-vdW is close kin to rev-vdW-DF2, so their agreement shows little. RPBE has no dispersion, so it binds large fragments too weakly, to the slab and to each other. A star marks what is adsorbed. Energies are electronic, with no zero-point energy unless they say so. PET-MAD ran with D3 dispersion. The slab is Co36Si72, with its lowest 54 atoms held, in a cell of 1.12 nm² by 27.5 Å, with a dipole correction. Its k-mesh is 2×2 shifted for structures and 3×3 shifted for energies, which are extrapolated from a Gaussian smearing of 0.2 eV. Each energy had a search for lower electronic states. rev-vdW-DF2's also tested for a magnet, and the other methods have spin only where it found one. In a bond or a structure the slab's atoms are marked (s) and the layer's (l), and z is from the slab's highest atom under the layer alone. Atoms count as bonded within 1.22 times the sum of their covalent radii plus 0.1 Å, and hollows of different stacking aren't told apart. Wavenumbers are with the slab held still, so by the reduced mass the stretch of a bond to one of its atoms is too low, by up to about half where that atom is much the lighter. The layer is held still too, so the stretch of a heavy atom's bond to one of its light atoms can be several times too low. The layer's copies are spectators, and whatever the equation names is added to them. Every structure has that same count, which stay whole on the slab but are arranged anew, and its energy is taken against the layer alone, as its own search arranged it, which needn't be the lowest way. What is added can squeeze the spectators into the rest of a small cell, which can cost more than on a wide face at this coverage. Only a metal atom that is added, bare or in a complex, may bond to spectators, and not if one of its ligands is their like. Any other bond to one counts as another species, and so as another step. Whether such a layer would form, or last at a process's temperature, isn't tested here. Each reactant and product is at its lowest found, in a cell of its own with the whole layer.", "the_layer_alone_in_rev-vdW-DF2": {"copies_by_their_bonds": {"I to 1 Co and 1 Si": 8}}, "search": "The learned potential PET-MAD began 18 scans and 40 guesses with the bonds half made, tried tops in 64 further arrangements of the spectators, and refined the lowest. DFT tried 2 of its lowest paths, and a lower one may exist. Moves between sites, of the spectators too, are taken to be faster than the step.", "known_errors": ["Against 15 barriers of small molecules on Ru, Rh, Ir and NiAl, derived from measurements (three are those of functionals that match molecular beams, one of them RPBE), the mean absolute error was 0.41 eV (46% of the mean size) in rev-vdW-DF2, 0.50 (55%) in r²SCAN+rVV10, 0.35 (39%) in optB88-vdW and 0.16 (18%) in RPBE. On average rev-vdW-DF2 put the 7 from the gas 0.56 eV (77%) too low, the 5 splittings on the surface 0.29 eV (31%) too low and the 3 recombinations 0.28 eV (22%) too high. In rev-vdW-DF2, 29 differences between them of over 0.2 eV (0.87 on average) were 58% off, and 86% had the right sign. So rev-vdW-DF2 missed our pass mark (0.2 eV and 25%, with differences under 50% off and 85% right in sign). RPBE met it. Trends between faces are barely tested. No measured case had a halogen, a precursor or a large ligand, or was on Mo or a silicide.", "That check is of clean faces. Among spectators only two values were checked, water's binding among O on Ru and CO's barrier to burning among O on Rh (with 0.44 of a layer, against the measured 0.5), and the mean absolute error was 0.18 eV (20% of the mean size) in rev-vdW-DF2, 0.33 (37%) in r²SCAN+rVV10, 0.18 (21%) in optB88-vdW and 0.27 (30%) in RPBE. These are too few for a pass.", "A lower arrangement may exist. A fragment that is no step's reactant has seldom had such a start.", "Of 161 random states and tops on covered faces, a search twice as long from another seed found one lower by over 0.1 eV for 29 (18%), by 1.12 eV at most, and only a higher one for 25. It found one for 1 of the 2 that had none.", "In 14 random cases with no spin in the narrower cells, VASP's r²SCAN+rVV10 gave the saddles' heights over their two ends within 0.008 eV of this program's on average (1.0% of their mean size), and 0.04 eV at worst."], "outcome": "The top is a saddle that was converged on DFT's forces, with a negative curvature along its mode. DFT relaxations from its two sides gave the structures before and after it. Those could stop at 0.05 eV/Å, so either may be a shelf and no true minimum.", "top_above_the_reactants_eV": {"covered": {"rev-vdW-DF2": 0.09, "r²SCAN+rVV10": 0.07, "optB88-vdW": 0.14, "RPBE": 0.25, "range": "0.18 eV, 131% of their mean size (0.07 eV without RPBE)"}}, "top_above_the_free_molecule_eV": {"covered": {"rev-vdW-DF2": -0.32, "r²SCAN+rVV10": -0.41, "optB88-vdW": -0.33, "RPBE": 0.45, "range": "0.86 eV, 228% of their mean size (0.09 eV without RPBE)", "signs": "differ, but only by RPBE's"}}, "top_above_the_products_eV": {"covered": {"rev-vdW-DF2": 0.63, "r²SCAN+rVV10": 0.55, "optB88-vdW": 0.71, "RPBE": 0.62, "range": "0.16 eV, 25% of their mean size (0.16 eV without RPBE)"}}, "reaction_energy_eV": {"covered": {"rev-vdW-DF2": -0.54, "r²SCAN+rVV10": -0.49, "optB88-vdW": -0.57, "RPBE": -0.37, "range": "0.20 eV, 41% of their mean size (0.08 eV without RPBE)", "signs": "agree"}}, "rates": {"about": "By transition-state theory, at kT/h over the highest in free energy of the top and the two sides, with no tunnelling, diffusion or count of equivalent paths. Where two fragments meet, a constant is per site, and is to be multiplied by both coverages. The adsorbate's atoms vibrate harmonically on a rigid slab, with imaginary modes and those under 50 cm⁻¹ raised to that, which understates the entropy of what is loosely bound. They leave out the layer's own vibrations and the entropy of its arrangements.", "°C": [200, 300, 400], "forward": {"rev-vdW-DF2_zero_point_change_to_the_top_eV": -0.09, "rev-vdW-DF2_prefactor_over_the_top_at_300_°C_per_s": "3.9e+12", "log10_rate_constant_per_s": {"rev-vdW-DF2": [12.5, 12.6, 12.6], "r²SCAN+rVV10": [12.7, 12.7, 12.8], "optB88-vdW": [12.0, 12.1, 12.2], "RPBE": [10.8, 11.1, 11.4], "range": [1.9, 1.6, 1.4], "range_without_RPBE": [0.7, 0.6, 0.6]}}, "backward": {"rev-vdW-DF2_zero_point_change_to_the_top_eV": -0.12, "rev-vdW-DF2_prefactor_over_the_top_at_300_°C_per_s": "4.3e+13", "log10_rate_constant_per_s": {"rev-vdW-DF2": [8.1, 9.1, 9.9], "r²SCAN+rVV10": [8.9, 9.8, 10.5], "optB88-vdW": [7.2, 8.4, 9.3], "RPBE": [8.2, 9.3, 10.0], "range": [1.7, 1.4, 1.2], "range_without_RPBE": [1.7, 1.4, 1.2]}}, "from_the_gas": {"about": "Of an ideal gas that is trapped at every collision, and then either leaves or takes this step, on 15 sites a nm². It assumes a free way to where the path begins, which may be a ready hole in the layer, so the real chance may be orders of magnitude lower.", "collisions_per_site_and_s_at_10_Pa": [7100.0, 6500.0, 6000.0], "log10_chance_per_collision_if_the_way_in_is_free": {"rev-vdW-DF2": [0.0, 0.0, -0.1], "r²SCAN+rVV10": [0.0, 0.0, 0.0], "optB88-vdW": [0.0, 0.0, -0.1], "RPBE": [-6.6, -5.7, -5.1], "range": [6.6, 5.7, 5.1], "range_without_RPBE": [0.0, 0.0, 0.1]}}}, "in_rev-vdW-DF2": {"apart": {"HI*": "it lies clear of the slab", "H*": "H to 1 Co and 1 Si", "I*": "I to 1 Co and 1 Si"}, "along_the_path": {"before": {"eV_against_the_top_on_the_structures_mesh": -0.09, "parting_I1–H2_Å": 1.67, "bonded": "it lies clear of the slab"}, "top": {"eV_against_the_top_on_the_structures_mesh": 0.0, "parting_I1–H2_Å": 1.93, "bonded": "no bond to the slab"}, "after": {"eV_against_the_top_on_the_structures_mesh": -0.42, "parting_I1–H2_Å": 2.65, "bonded": "I to 1 Si; H to 1 Co"}}, "at_the_top": {"bonds_to_the_slab_Å": "none, and the nearest contact is 2.13 Å", "own_bonds_Å": {"I1–H2": 1.93}, "bader_charge_e": -0.32, "bader_charges_e": {"I1": -0.29, "H2": -0.03}, "work_function_eV": {"the_layer_alone": 4.23, "with_it": 4.57}, "wavenumbers_cm-1": "576i 45 54 93 455 626", "to_the_nearest_spectators_Å": ["I1–I(l) 3.93", "I1–I(l) 3.93", "I1–I(l) 3.96"], "structure_Å": "I1 0.00 0.00 3.43; H2 -0.09 0.05 1.51; I(l) 3.70 0.01 2.09; I(l) 1.84 -3.20 2.09; I(l) 1.82 3.24 2.07"}}, "notes": ["On the clean face's lowest proposed path DFT found no saddle, as it only falls towards the products, so there is no top to compare.", "In RPBE the reactant lies above the free molecule at this structure, so barriers and rates from that state mean little there."], "run_times": ["a search for a fragment's layers with the learned potential PET-MAD (119 atoms): 2,226 s on 16 vCPUs (AMD EPYC).", "anneals by molecular dynamics, and relaxations with a learned potential, and not DFT (116 atoms): 108 s on one shared H100.", "relaxations with a learned potential, and not DFT (116 atoms): 2 s on one shared H100.", "rev-vdW-DF2 relaxation of a slab in our DFT code, 3 runs (116 atoms): 108 to 118 s each on 16 vCPUs (AMD EPYC).", "rev-vdW-DF2 single point on a slab in our DFT code, with a search for lower electronic states, 3 runs (116 to 118 atoms): 32 to 469 s each on 16 vCPUs (AMD EPYC).", "a search for a fragment's poses with the learned potential PET-MAD (110 atoms): 300 s on 16 vCPUs (AMD EPYC).", "a search for a step's saddles with the learned potential PET-MAD, 2 runs (110 to 118 atoms): 2,717 to 3,099 s each on 16 vCPUs (AMD EPYC, Intel Xeon).", "a search for a fragment's poses among spectators with the learned potential PET-MAD (118 atoms): 743 s on 16 vCPUs (Intel Xeon).", "rev-vdW-DF2 search for a saddle and its ends in our DFT code, with the learned potential PET-MAD choosing the steps (118 atoms): 594 s on 16 vCPUs (AMD EPYC).", "r²SCAN+rVV10 single point on a slab in our DFT code, with a search for lower electronic states, 2 runs (116 to 118 atoms): 258 to 347 s each on 16 vCPUs (AMD EPYC, Intel Xeon).", "optB88-vdW single point on a slab in our DFT code, with a search for lower electronic states, 2 runs (116 to 118 atoms): 85 to 151 s each on 16 vCPUs (AMD EPYC, Intel Xeon).", "RPBE single point on a slab in our DFT code, with a search for lower electronic states, 2 runs (116 to 118 atoms): 61 to 97 s each on 16 vCPUs (AMD EPYC, Intel Xeon).", "rev-vdW-DF2 force constants of an adsorbate by finite differences in our DFT code (118 atoms): 404 s on 16 vCPUs (AMD EPYC)."]}